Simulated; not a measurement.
{"formula": "SrGaWO5", "space_group": "C2/c", "property": "Bader charges", "method": {"name": "r²SCAN+U (U = 3 eV on W), with Bader's analysis of the density", "program": "our DFT code", "known_error": "In our tests on over 100 crystals, our DFT code's and VASP's mean charges of an element differed by 0.01 e in the median, and by about 0.3 e at most, in perchlorates, where our DFT code's match a calculation with all the electrons."}, "notes": ["Sites are numbered by element in the order of the structure's list, and are given only where an element's atoms differ by 0.05 e or more.", "A Bader charge is not an oxidation state: in a salt it's usually smaller, and in an alloy it also counts how the atoms share the space.", "Our own script averages the atoms' charges, and gives any maximum of the density on a bond between two like atoms of a non-metal or metalloid to those atoms.", "The values leave out spin–orbit coupling.", "The remaining notes are on the crystal's structure and ground state.", "The gap in r²SCAN+U may be too narrow, but a U on Mo or W can also open a gap in a crystal that is really a metal.", "The magnetic orders were compared without spin–orbit coupling, which is strong on W, and can change which is lowest.", "r²SCAN+U can choose the wrong magnetic order, or give one to a crystal that really has none.", "A U can give moments to a compound with one d electron that really has none, as it does the metal SrVO₃, and VO₂, whose ions really pair."], "caution": "The crystal's structure or ground state is in some doubt; see the notes after the results.", "values": {"mean_charges_e": {"Sr": 1.66, "Ga": 1.93, "W": 2.93, "O": -1.3}, "charges_of_unlike_sites_e": {"O1": -1.26, "O2": -1.33, "O3": -1.31}, "mean_basin_volumes_Å3": {"Sr": 17.0, "Ga": 9.0, "W": 9.6, "O": 14.6}}, "structure": {"cell": {"a": 6.904, "b": 9.228, "c": 7.52, "beta": 114.71}, "sites": [["Sr", "4e", 0, 0.3258, 0.25], ["Ga", "4e", 0, 0.6898, 0.25], ["W", "4a", 0, 0, 0], ["O", "4e", 0, 0.0573, 0.25], ["O", "8f", 0.0937, 0.2046, 0.5949], ["O", "8f", 0.2046, 0.4408, 0.9053]], "relaxed_in": "r²SCAN+U (U = 3 eV on W)", "starting_structure": "a calculated one from the Alexandria database"}, "ground_state": {"method": "r²SCAN+U", "program": "our DFT code", "energy_above_hull_meV_per_atom": 64, "magnetic_order": "antiferromagnetic"}, "notes_on_the_results": {"notes": ["The remaining notes are on the crystal's structure and ground state.", "The lowest calculated mixture of competing phases rests on the fitted energy of W, with which that metal's compounds are usually off by 0.1 eV for each of its atoms, and seldom by over 0.3. Alloys and other metal-rich compounds of W are left out in r²SCAN+U, and one of them might lower the mixture."]}, "run_times": {"this_property": ["Our DFT code, r²SCAN+U single point with Bader charges (32 atoms, 90 k-points, spin-polarised): 68 s on 16 vCPUs (AMD EPYC)."]}}